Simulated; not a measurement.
{"subject": "Diffusion of one Fe adatom at an A step (with a square microfacet) of Ru(0001)", "series": ["Adatoms at an A step (with a square microfacet) of Ru(0001), in which the adatom changes", "Fe adatoms at an A step (with a square microfacet) of metals' close-packed faces, in which the substrate's metal changes"], "substrate": "The cell has Ru₁₀₈ and one adatom, in 8.07 × 19.12 Å at 90°, and is 24.5 Å high. It was cut from the hcp crystal (a = 2.691 Å in PBEsol, and r²SCAN+rVV10's c/a of 1.577), with close-packed rows along x, and its lowest 54 atoms are held. The slab is the vicinal (1 0 -1 8) face, whose straight steps have no kinks and lie only four or five rows apart. The clean slab was relaxed in each semilocal method, also from one random shake, which found nothing lower by over 0.02 eV. No other reconstruction was tried, whatever the real face does.", "method": {"PBEsol": "Plane-wave PAW in the DFT code, with a cutoff of 420 eV (the middle of a smooth one), 4 × 2 k-points shifted off Γ, Gaussian smearing of 0.15 eV extrapolated to zero, and a dipole correction. Spin is collinear, with a free moment. Each site and saddle is converged to 0.03 eV/Å on DFT's own forces, and each saddle's DFT curvature along its path is negative or nearly zero, unless a doubt says otherwise. Forces had an SCF tolerance of 1e-6 eV an atom, which is looser than the default. Each energy had the default, and the program's search for lower electronic states. In a magnetic slab that search keeps the order of the slab's moments.", "r²SCAN+rVV10": "Converged in the same way at its own lattice constant (+0.2%), with a cutoff of 510 eV. Its points began at PBEsol's, and it had no search of its own for other sites or paths.", "RPBE": "Converged in the same way at its own lattice constant (+1.6%), with a cutoff of 420 eV. Its points began at PBEsol's, and it had no search of its own for other sites or paths.", "search": "The learned potential PET-OMat-S v1.0.0, corrected to this case's 36 PBEsol points, proposed the structures. From 18 unlike places it found 7 sites and traced 4 paths between sites, and 2 exchanges with one surface atom, of which DFT followed the lowest if it came within about 0.6 eV of the hops. Every energy here is DFT's, but which sites a saddle joins, and the stability of each point in other directions, rest on that corrected potential.", "left_out": "The energies have no zero-point or thermal part, and no spin–orbit coupling. The cell is neutral, and the surface has no defects but those named."}, "known_errors": ["Against 5 measured barriers along steps, r²SCAN+rVV10's median error is 35% (0.27 eV), and against 10 measured Ehrlich–Schwoebel barriers it is 0.15 eV (120% of their mean size), with 0.68 eV the worst. PBEsol's are 39% and 136%, and RPBE's 30% and 98%. Always guessing the median measured value would err by 18% and 0.05 eV (44%), so both miss our marks. It was noticed afterwards that one measured descent probably counts from a trap at the step's brink. Counted so, r²SCAN+rVV10's median error falls to 0.10 eV (85%), which still misses. Real steps have kinks, at which descent can be easier. On flat faces, mostly of metals, r²SCAN+rVV10's barriers have a median error of 26% against 87 measurements, which misses our mark of 20%.", "Against 26 measured adsorption energies of metal atoms, nearly all on metals, r²SCAN+rVV10's median error is 26% (0.53 eV; always guessing the measured median gives 15%), and it binds too strongly in 21. That misses our mark of 10%.", "A harder search from other starts, begun on another potential, was made for 7 random cases of this sort (1 slower one had not ended, and may do worse). It changed none of 27 barriers by over 0.03 eV, and 1 more had a value in only one of the searches. Rearranged structures are only met by chance, and it met one over 0.1 eV below the usual search's lowest in none of those cases.", "In 4 random cases at steps, one more layer with a finer k-mesh and more vacuum changed barriers by a mean of 0.02 eV (4% of their mean size) and at most 0.05 eV, and adsorption energies by a mean of 0.01 eV (1% or less of their mean size) and at most 0.01 eV. It changed one case's Ehrlich–Schwoebel barriers by more, from +0.09 to -0.06 eV by a hop, and from -0.07 to -0.16 by exchange. Wider terraces weren't tried. "], "meanings": "An adsorption energy is from the clean slab and the free atom, and is negative where the atom binds. The terrace's hop runs along the step, between the first and second rows behind the edge's own. A barrier for descending counts from the lowest site at the brink, or from the terrace's if the brink has none. An Ehrlich–Schwoebel barrier is the descent's saddle less that of the terrace's hop. In an exchange the adatom takes the place of an atom of the edge, and pushes it out to the step's foot. Exchange on the terrace and along the foot isn't covered, though on some (100) faces it is the terrace's easier move.", "doubts": ["Some of these results are doubtful; see the notes after them."], "energies_eV": {"barrier for hopping on the terrace": {"PBEsol": 0.298, "r²SCAN+rVV10": 0.229, "RPBE": 0.238}, "barrier for hopping along the step's foot": {"PBEsol": 0.791, "r²SCAN+rVV10": 0.649, "RPBE": 0.646}, "barrier for descending by a hop": {"PBEsol": 0.663, "r²SCAN+rVV10": 0.616, "RPBE": 0.532}, "Ehrlich–Schwoebel barrier, by a hop": {"r²SCAN+rVV10": 0.653, "RPBE": 0.488}, "barrier for descending by exchange": {"PBEsol": 0.638, "r²SCAN+rVV10": 0.653, "RPBE": 0.61}, "Ehrlich–Schwoebel barrier, by exchange": {"r²SCAN+rVV10": 0.689, "RPBE": 0.566}, "adsorption energy at the step's foot": {"PBEsol": -5.743, "r²SCAN+rVV10": -5.178, "RPBE": -4.445}}, "agreement_between_methods": ["The barrier for hopping along the step's foot spans 0.145 eV among these 3 methods, or 21% of their mean size.", "The adsorption energy at the step's foot spans 1.298 eV among these 3 methods, or 25% of their mean size.", "Of descent by a hop and descent by exchange, descent by a hop is lower in r²SCAN+rVV10 and RPBE, while descent by exchange is lower in PBEsol.", "They agree on the sign of each energy that more than one of them gives."], "rates_per_second": {"about": "At 25, 100, 250 and 400 °C, for crossing one copy of that saddle from the site that its barrier counts from, by transition-state theory with no tunnelling or recrossing. Every method takes PBEsol's prefactors, which treat the adatom alone, on a held slab, as a quantum harmonic oscillator. The prefactors haven't been checked against measurements, and an error of 0.1 eV in a barrier changes a rate 49-fold at 25 °C and 5.6-fold at 400 °C.", "hopping on the terrace": {"prefactor": "3.0e12, 3.0e12, 3.0e12, 3.0e12 (from vibrations of 3.6, 3.7 and 6.5 THz at the site, and 4.4 and 6.6 THz across the saddle)", "PBEsol": "2.7e7, 2.8e8, 4.0e9, 1.8e10", "r²SCAN+rVV10": "4.0e8, 2.4e9, 1.9e10, 5.8e10", "RPBE": "2.8e8, 1.8e9, 1.5e10, 4.9e10", "fastest_over_slowest": "15, 8.5, 4.6, 3.3"}, "hopping along the step's foot": {"prefactor": "6.7e12, 6.6e12, 6.6e12, 6.6e12 (from vibrations of 4.2, 4.4 and 6.4 THz at the site, and 2.6 and 6.9 THz across the saddle)", "PBEsol": "2.9e-1, 1.4e2, 1.6e5, 7.9e6", "r²SCAN+rVV10": "7.2e1, 1.1e4, 3.7e6, 9.1e7", "RPBE": "8.1e1, 1.3e4, 3.9e6, 9.6e7", "fastest_over_slowest": "2.8e2, 91, 25, 12"}, "descending by a hop": {"prefactor": "3.1e12, 3.1e12, 3.1e12, 3.1e12 (from vibrations of 3.3, 3.7 and 6.6 THz at the site, and 4.0 and 6.5 THz across the saddle)", "PBEsol": "2.0e1, 3.5e3, 1.3e6, 3.4e7", "r²SCAN+rVV10": "1.2e2, 1.5e4, 3.6e6, 7.6e7", "RPBE": "3.2e3, 2.0e5, 2.3e7, 3.2e8", "fastest_over_slowest": "1.6e2, 59, 18, 9.6"}, "descending by exchange": {"prefactor": "3.0e12, 3.0e12, 3.0e12, 3.0e12 (assumed to be that for hopping on the terrace, so these rates may be tenfold off or more)", "PBEsol": "4.9e1, 7.2e3, 2.1e6, 5.0e7", "r²SCAN+rVV10": "2.7e1, 4.5e3, 1.5e6, 3.8e7", "RPBE": "1.5e2, 1.7e4, 4.0e6, 8.1e7", "fastest_over_slowest": "5.3, 3.8, 2.6, 2.1"}}, "sites_and_saddles_in_PBEsol": {"terrace site": {"nearest_neighbours_A": "3 Ru at 2.36", "distance_beyond_the_edge's_row_A": -2.98, "height_over_the_edge's_row_A": 1.76, "most_displaced_atom_of_the_slab": "Ru, by 0.09 Å", "adatom's_Bader_charge_e": 0.3, "adatom's_Hirshfeld_moment_muB": 2.94, "cell's_moment_muB": 2.66, "change_in_the_work_function_eV": -0.25, "atoms_around_the_adatom_A": "Fe 0.00 0.00 0.00; Ru -1.42 1.17 -1.47; Ru 1.42 1.17 -1.48; Ru 0.00 -1.23 -2.01; Ru 0.00 3.32 -1.05; Ru -2.70 -1.16 -2.02; Ru 2.70 -1.16 -2.02; Ru 0.00 0.82 -3.69"}, "saddle on the terrace": {"energy_over_the_terrace_site_eV": 0.298, "nearest_neighbours_A": "1 Ru at 2.31, 1 Ru at 2.32, 1 Ru at 2.71", "distance_beyond_the_edge's_row_A": -3.49, "height_over_the_edge's_row_A": 1.83, "most_displaced_atom_of_the_slab": "Ru, by 0.10 Å", "adatom's_Bader_charge_e": 0.32, "adatom's_Hirshfeld_moment_muB": 3.09, "cell's_moment_muB": 3.06, "change_in_the_work_function_eV": -0.27, "adatom's_rough_share_of_the_motion_along_the_path": 0.96, "atoms_around_the_adatom_A": "Fe 0.00 0.00 0.00; Ru -0.93 -0.72 -1.99; Ru 0.52 1.73 -1.45; Ru 1.79 -0.65 -1.93; Ru -2.21 1.65 -1.45; Ru 0.46 -2.91 -2.49; Ru 3.17 1.66 -1.47; Ru -0.88 1.34 -3.65; Ru -0.88 3.85 -1.02; Ru -3.59 -0.64 -1.99"}, "site at the brink": {"energy_over_the_terrace_site_eV": 0.221, "nearest_neighbours_A": "1 Ru at 2.34, 2 Ru at 2.37", "distance_beyond_the_edge's_row_A": -0.7, "height_over_the_edge's_row_A": 1.77, "most_displaced_atom_of_the_slab": "Ru, by 0.09 Å", "adatom's_Bader_charge_e": 0.26, "adatom's_Hirshfeld_moment_muB": 2.88, "cell's_moment_muB": 2.44, "change_in_the_work_function_eV": -0.22, "atoms_around_the_adatom_A": "Fe 0.00 0.00 0.00; Ru 0.00 -1.16 -2.03; Ru -1.39 1.14 -1.54; Ru 1.39 1.14 -1.54; Ru -2.69 -1.07 -2.03; Ru 2.69 -1.07 -2.03; Ru 0.00 0.88 -3.67"}, "saddle of the descent by a hop": {"energy_over_the_terrace_site_eV": 0.884, "nearest_neighbours_A": "2 Ru at 2.30", "distance_beyond_the_edge's_row_A": 0.81, "height_over_the_edge's_row_A": 1.68, "most_displaced_atom_of_the_slab": "Ru, by 0.05 Å", "adatom's_Bader_charge_e": 0.28, "adatom's_Hirshfeld_moment_muB": 3.23, "cell's_moment_muB": 3.08, "change_in_the_work_function_eV": -0.27, "adatom's_rough_share_of_the_motion_along_the_path": 0.98, "atoms_around_the_adatom_A": "Fe 0.00 0.00 0.00; Ru 1.38 -0.41 -1.79; Ru -1.38 -0.41 -1.79; Ru 0.00 -2.55 -2.27; Ru 0.00 -0.60 -3.93; Ru 1.35 1.70 -3.39; Ru -1.35 1.70 -3.39"}, "saddle of the descent by exchange": {"energy_over_the_terrace_site_eV": 0.859, "nearest_neighbours_A": "1 Ru at 2.21, 1 Ru at 2.31, 1 Ru at 2.52, 1 Ru at 2.61", "distance_beyond_the_edge's_row_A": -0.52, "height_over_the_edge's_row_A": 1.02, "most_displaced_atom_of_the_slab": "Ru, by 1.34 Å, with its neighbours 1 Fe at 2.21, 1 Ru at 2.38, 1 Ru at 2.39, 1 Ru at 2.69 Å", "adatom's_Bader_charge_e": 0.24, "adatom's_Hirshfeld_moment_muB": 2.64, "cell's_moment_muB": 2.64, "change_in_the_work_function_eV": -0.06, "adatom's_rough_share_of_the_motion_along_the_path": 0.49, "atoms_around_the_adatom_A": "Fe 0.00 0.00 0.00; Ru 1.13 1.81 -0.59; Ru -0.98 -1.58 -1.37; Ru -2.25 0.76 -0.84; Ru 1.74 -1.45 -1.30; Ru -0.91 0.54 -2.97; Ru 3.23 0.70 -0.82; Ru 1.73 0.56 -2.90; Ru 0.37 2.89 -2.56; Ru 0.39 -1.74 -3.51; Ru -3.64 -1.46 -1.35; Ru 0.39 -3.74 -1.85"}, "site at the step's foot": {"nearest_neighbours_A": "2 Ru at 2.40, 2 Ru at 2.57, 1 Ru at 2.61", "distance_beyond_the_edge's_row_A": 2.24, "height_over_the_edge's_row_A": -0.11, "most_displaced_atom_of_the_slab": "Ru, by 0.05 Å", "adatom's_Bader_charge_e": 0.32, "adatom's_Hirshfeld_moment_muB": 2.86, "cell's_moment_muB": 2.55, "change_in_the_work_function_eV": -0.06, "atoms_around_the_adatom_A": "Fe 0.00 0.00 0.00; Ru 1.39 -0.11 -1.96; Ru -1.39 -0.11 -1.96; Ru 1.33 -2.17 -0.38; Ru -1.33 -2.17 -0.38; Ru 0.00 2.15 -1.48; Ru 0.00 -2.41 -2.50; Ru 2.70 2.14 -1.52; Ru -2.70 2.14 -1.52; Ru 0.00 1.10 -3.87"}, "saddle along the step's foot": {"energy_over_the_terrace_site_eV": -0.224, "nearest_neighbours_A": "1 Ru at 2.29, 1 Ru at 2.65, 2 Ru at 2.67", "distance_beyond_the_edge's_row_A": 2.73, "height_over_the_edge's_row_A": -0.08, "most_displaced_atom_of_the_slab": "Ru, by 0.10 Å", "adatom's_Bader_charge_e": 0.37, "adatom's_Hirshfeld_moment_muB": 3.17, "cell's_moment_muB": 3.17, "change_in_the_work_function_eV": -0.13, "adatom's_rough_share_of_the_motion_along_the_path": 0.97, "atoms_around_the_adatom_A": "Fe 0.00 0.00 0.00; Ru 0.00 -0.59 -2.21; Ru 0.00 -2.60 -0.53; Ru 1.33 1.65 -1.62; Ru -1.33 1.65 -1.62; Ru 2.69 -0.56 -2.10; Ru -2.69 -0.56 -2.10; Ru 2.69 -2.66 -0.52; Ru -2.69 -2.66 -0.52; Ru 1.34 -2.87 -2.65; Ru -1.35 -2.87 -2.65; Ru 0.00 3.98 -1.16"}}, "clean_surface": {"work_function_eV": {"PBEsol": 4.84, "r²SCAN+rVV10": 4.81, "RPBE": 4.54}, "largest_Hirshfeld_moment_of_an_atom_muB": {"PBEsol": 0.0, "r²SCAN+rVV10": 1.0, "RPBE": 0.0}}, "free_atom": {"moment_muB": {"PBEsol": 4.0, "r²SCAN+rVV10": 4.0, "RPBE": 4.0}}, "notes_on_the_results": {"doubts": ["The clean slab is magnetic in r²SCAN+rVV10 (up to 1.00 μB on an atom), but not in PBEsol and RPBE. That magnetism may be an error of the functional, which its values then carry."]}, "run_times": ["r²SCAN+rVV10 relaxation of a bulk metal in the DFT code (2 atoms): 12 s on 8 vCPUs (AMD EPYC).", "r²SCAN+rVV10 relaxation of a clean slab (108 atoms): 6,406 s on 16 vCPUs (AMD EPYC).", "PBEsol relaxation of a bulk metal in the DFT code (2 atoms): 8 s on 8 vCPUs (AMD EPYC).", "PBEsol relaxation of a clean slab, 2 runs (108 atoms): 129 to 625 s each on 16 vCPUs (AMD EPYC).", "search for sites and paths on the learned potential PET-OMat-S v1.0.0 (109 atoms): 148 s on 8 vCPUs (Intel Xeon).", "PBEsol single points that steer the search in the DFT code, 7 runs (109 atoms): 253 to 818 s each on 16 vCPUs (AMD EPYC, AMD EPYC 9755, Intel Xeon).", "search for sites and paths on the learned potential PET-OMat-S v1.0.0, corrected to the DFT points so far, 4 runs (109 atoms): 176 to 446 s each on 8 vCPUs (AMD EPYC).", "PBEsol points that settle a minimum, and its search for lower states, in the DFT code, 4 runs (109 atoms): 671 to 1,395 s each on 16 vCPUs (AMD EPYC, Intel Xeon).", "PBEsol points that settle a saddle, and its search for lower states, in the DFT code, 4 runs (109 atoms): 822 to 3,465 s each on 16 vCPUs (AMD EPYC, Intel Xeon).", "PBEsol single point of a clean slab, with the search for lower states, in the DFT code (108 atoms): 435 s on 16 vCPUs (AMD EPYC).", "PBEsol states of a free atom in the DFT code (1 atoms): 20 s on 8 vCPUs (AMD EPYC).", "PBEsol single points for the adatom's vibrations in the DFT code, 6 runs (109 atoms): 786 to 1,676 s each on 16 vCPUs (AMD EPYC, AMD EPYC 9755, Intel Xeon 6975P-C, Intel Xeon Platinum 8488C).", "single point of the clean slab, with no result as it ran out of memory: 6,578 s on 16 vCPUs (Intel Xeon).", "r²SCAN+rVV10 single point of a clean slab, with the search for lower states, in the DFT code (108 atoms): 8,315 s on 32 vCPUs (AMD EPYC 9755).", "r²SCAN+rVV10 states of a free atom in the DFT code (1 atoms): 74 s on 8 vCPUs (AMD EPYC).", "r²SCAN+rVV10 points that settle a minimum, and its search for lower states, in the DFT code, 3 runs (109 atoms): 4,701 to 9,760 s each on 32 vCPUs (Intel Xeon).", "r²SCAN+rVV10 points that settle a saddle, and its search for lower states, in the DFT code, 4 runs (109 atoms): 5,053 to 13,732 s each on 32 vCPUs (AMD EPYC, Intel Xeon).", "RPBE relaxation of a bulk metal in the DFT code (2 atoms): 8 s on 8 vCPUs (AMD EPYC).", "RPBE relaxation of a clean slab, 2 runs (108 atoms): 229 to 538 s each on 16 vCPUs (AMD EPYC).", "RPBE single point of a clean slab, with the search for lower states, in the DFT code (108 atoms): 675 s on 16 vCPUs (AMD EPYC).", "RPBE states of a free atom in the DFT code (1 atoms): 76 s on 8 vCPUs (AMD EPYC).", "RPBE points that settle a minimum, and its search for lower states, in the DFT code, 3 runs (109 atoms): 511 to 1,214 s each on 16 vCPUs (AMD EPYC, Intel Xeon).", "RPBE points that settle a saddle, and its search for lower states, in the DFT code, 4 runs (109 atoms): 1,206 to 1,618 s each on 16 vCPUs (Intel Xeon)."]}